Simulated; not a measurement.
{"formula": "Ba2CmWO6", "space_group": "C2/m", "property": "magnetic ordering temperature, exchange couplings and magnons", "method": {"name": "r²SCAN+U (U = 3 eV on W) fit to collinear orders' energies, with a classical Monte Carlo", "program": "The DFT code and UppASD 6.0.2", "known_error": "On oxides and fluorides with a U it was mostly too low, and came within a quarter of the measured ordering temperature for 7 of 9 in our first test but only 1 of 11 in a second, where it gave 0.1 to 2 times the measured one, and it was far too high for a ferromagnetic iodide."}, "notes": ["These values belong to the calculated collinear order, which may well not be the real one, and another order would have others.", "The couplings are from the energies of collinear orders, with the relaxed crystal held. 24 runs were made, in cells of up to 40 atoms. The k-meshes have 32 to 75 points.", "The Curie–Weiss temperature is much rougher than an ordering temperature, and can have the wrong sign where couplings compete.", "With a U the couplings and magnons may still be too strong. Classical spins order too low, which can hide that in the temperature.", "The remaining notes are on the crystal's structure and ground state.", "Nearly all the compounds of Cm from which the hull is built are copies of like elements' compounds, so a missing competing phase is likelier than usual.", "The gap in r²SCAN+U may be too narrow, but a U on Mo or W can also open a gap in a crystal that is really a metal.", "The magnetic orders were compared without spin–orbit coupling, which is strong on W, and can change which is lowest.", "r²SCAN+U can choose the wrong magnetic order, or give one to a crystal that really has none.", "With a U, an order of the d orbitals can distort a crystal far more than it really does."], "caution": "Some of these results are doubtful; see the notes after them.", "values": {"neel_temperature_K": null}, "structure": {"cell": {"a": 10.347, "b": 6.067, "c": 6.099, "beta": 125.71}, "sites": [["Ba", "4i", 0.2486, 0, 0.7424], ["Cm", "2a", 0, 0, 0], ["W", "2d", 0, 0.5, 0.5], ["O", "4i", 0.2751, 0, 0.2201], ["O", "8j", 0.03, 0.2651, 0.2977]], "relaxed_in": "r²SCAN+U (U = 3 eV on W)", "starting_structure": "a guess, made by putting other elements into another crystal's structure, with its cell estimated from like compounds, by learned potentials and a fit to DFT's volumes"}, "ground_state": {"method": "r²SCAN+U", "program": "dft", "energy_above_hull_meV_per_atom": 10, "magnetic_order": "antiferromagnetic"}, "notes_on_the_results": {"notes": ["Because of the f moments of Cm, none of the figures below is given as a value.", "They are fitted to E = −Σ J e·e over pairs of unit vectors, so a positive J favours parallel spins. There are 14 couplings, out to 8.4 Å, which take in those of longer bonds. Of the couplings, 8 are too small to tell from none, and taken as none. The fit has no separate term for one bond within that reach, at 7.43 Å, so its coupling is either missing or taken in by others. The fit misses the energies by 0.14 meV per spin, where those energies span 24 meV per spin. The spins are Cm 7.0 and W 1.0 μB, by the orders' net moments. Spin–orbit coupling is left out, and the functional describes the f moments of Cm badly, so what follows may be far from the truth.", "The chief couplings in meV, each with the first atom's number of such neighbours and how their spins lie: Cm–W +2.02 (2 at 4.20 Å, parallel), −4.89 (4 at 4.30 Å, opposed); W–W +0.09 (4 at 6.00 Å, opposed), −5.39 (2 at 6.07 Å, parallel), −3.82 (2 at 6.10 Å, parallel), −0.51 (2 at 8.40 Å, parallel).", "All of one atom's couplings add up to: Cm +23.6, W +3.78 meV. In such a sum each counts as positive where it favours this order. In the model, parallel spins lie 19 meV per spin above this order, with the structure held.", "Cooled in UppASD, the model ends in a spiral or canted state, 1.6 meV per spin below this order. That gain is 18.6% of the cooled state's energy. In that state the Cm–W pairs at 4.30 Å that are opposed in this order have a mean cosine of −0.60, and the W–W pairs at 6.07 Å that are parallel in this order have a mean cosine of −0.28.", "In a classical Monte Carlo (UppASD) the cooled state orders at 29 K, against 75 K in mean field. That state isn't the collinear order that was calculated. The Curie–Weiss temperature is −18 K for these classical spins.", "With the same couplings, quantum spins that all had one S would have mean-field and Curie–Weiss temperatures (S + 1)/S times as large as these classical ones. But the model's moments differ in size, and if the real spins do too, no such factor holds.", "The remaining notes are on the crystal's structure and ground state.", "The crystal's relaxation began in space group Fm-3m with 10 atoms in the primitive cell, and didn't keep that symmetry.", "The lowest calculated mixture of competing phases rests on the fitted energy of W, with which that metal's compounds are usually off by 0.1 eV for each of its atoms, and seldom by over 0.3. Alloys and other metal-rich compounds of W are left out in r²SCAN+U, and one of them might lower the mixture."]}, "run_times": {"this_property": ["r²SCAN+U single point, 24 runs (spin-polarised): from 27 s (20 atoms, 75 k-points) to 3.5 min (40 atoms, 32 k-points) on 16 vCPUs, summing to 44 min.", "UppASD, classical Heisenberg Monte Carlo temperature scan with the model's ground state (4 spins and 22 couplings per cell, supercells of some thousands of spins): 24 s on 16 vCPUs (AMD EPYC).", "Together these used 12 vCPU-hours."]}}